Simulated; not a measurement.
{"formula": "Cu2GeSe3", "space_group": "Cc", "property": "lattice thermal conductivity", "of": {"temperature_K": 600}, "method": {"name": "the phonons' Boltzmann equation with three-phonon, four-phonon and isotope scattering but none by electrons, and wave-like tunnelling between branches, on forces from r²SCAN", "program": "The DFT code, phono3py 4.13 and FourPhonon 1.3, with our own scripts for the force constants", "known_error": "In our tests near 300 K, some in PBEsol, crystals that were too anharmonic for this method or had imaginary modes came out at 0.3 to 4 times the measured value."}, "notes": ["In r²SCAN the crystal has no gap, or one of under 0.1 eV. Heat that electrons carry, which is most of a good metal's, is left out, and so is their scattering of phonons. In our test, InAs, InSb and black phosphorus, whose calculated gaps are under 0.1 eV, came within 13% of their measured conductivities. Cu, TiC and θ-TaN came within 15% of the lattice's part in published calculations that have that scattering, but W was 4 times as high. Al was about 2 to 3.5 times as high as published even without it. TiN, HfN, TaC and NbC, which were checked for their high values, were 4 to 9 times as high as published lattice parts.", "An element's sites are numbered in the order in which the structure lists them.", "The supercells' electrons are smeared by 0.2 eV, which weakens any anomaly that comes from the Fermi surface.", "Wavevectors q are in the reciprocal axes of the conventional cell.", "The remaining notes are on the crystal's structure and ground state.", "r²SCAN puts Cu's and Ag's filled d levels too high, so such a compound's gap is typically 0.6 to 1.1 eV too narrow, and can close."], "caution": "Some of these results are doubtful; see the notes after them.", "values": {"conductivity_W_per_m_K": null}, "structure": {"cell": {"a": 6.784, "b": 11.822, "c": 6.826, "beta": 109.16}, "sites": [["Cu", "4a", 0, 0.0842, 0], ["Cu", "4a", 0.0117, 0.2521, 0.5025], ["Ge", "4a", 0.0228, 0.4129, 0.0196], ["Se", "4a", 0.3798, 0.0847, 0.1314], ["Se", "4a", 0.3851, 0.2498, 0.6321], ["Se", "4a", 0.3931, 0.4151, 0.1281]], "relaxed_in": "r²SCAN", "starting_structure": "a measured one from the Crystallography Open Database"}, "ground_state": {"method": "r²SCAN", "program": "dft", "energy_above_hull_meV_per_atom": 12, "magnetic_order": "none"}, "notes_on_the_results": {"notes": ["The conductivity isn't settled, since in displacements as large as thermal motion's at 600 K the cubic forces are 32.7% of the harmonic ones, and we trust force constants of the lattice at rest only up to 30%. Its phonons' widths are on average 7.6% of their frequencies. The fitted force constants give no imaginary phonon.", "The solution itself came to 2.09 W/(m K), as a mean over directions. That and the figures below may be far off, and count as no values. In our tests, crystals that were too anharmonic mostly came out at 0.4 to 0.9 times their measured conductivities, but CuI at 4 times. The force constants were fitted to the forces in 142 randomly displaced supercells, without the long-range forces of Born charges, which need a gap.", "By direction, the solution came to 2.18 W/(m K) along a, 2.04 along b and 2.09 along c, and its principal values are 2.03, 2.04 and 2.19. The lowest lies 18° from the normal to a and b.", "The heat capacity is 1.90 MJ/(m³ K). In displacements as large as classical thermal motion's, the cubic forces are 33% of the harmonic ones. The strongest bonds set that figure, which says little of a loosely held atom. Over all the modes, most of which carry little heat, the phonons' widths are on average 7.6% of their frequencies, and would be 4.9% without four-phonon scattering. Four-phonon collisions make 21% of the scattering of those that carry the heat.", "Half of the heat is carried by phonons below 27 cm⁻¹, and nine tenths below 70, in a spectrum that reaches 278 and whose widest gap runs from 223 to 242. Half is carried by free paths of over 68 nm, in modes that hold 0.31% of the heat capacity. Half is carried by phonons that are faster than 2.2 km/s, and half by those that live longer than 23 ps. These medians follow whichever modes still carry the heat, so more scattering can raise them.", "By frequency, 26% of the heat is carried below 20 cm⁻¹, and from there, in steps of 10 cm⁻¹, the shares are 26, 20, 11, 4, 2, 2, 2 and 2%, with 4% above 100. By branch, counted from the lowest at each wavevector, the first 6 carry 36, 29, 21, 1, 1 and 1%, and the other 30 together 11%.", "These are the 8 modes with the largest shares of the heat on this mesh of 810 wavevectors, each with its number of equivalent wavevectors, its frequency, speed and lifetime, and their joint share: branch 3 at q = (0, 1/5, 0), ×2, 26 cm⁻¹, 4.5 km/s, 39 ps, 3.0%; branch 3 at q = (0, 0, 1/9), ×2, 26 cm⁻¹, 4.4 km/s, 38 ps, 2.8%; branch 3 at q = (1/9, 0, −1/9), ×2, 27 cm⁻¹, 4.0 km/s, 44 ps, 2.7%; branch 1 at q = (0, 1/5, 1/9), ×4, 17 cm⁻¹, 2.5 km/s, 63 ps, 2.7%; branch 1 at q = (0, 1/5, 0), ×2, 10 cm⁻¹, 1.8 km/s, 210 ps, 2.5%; branch 2 at q = (1/9, 0, 0), ×2, 12 cm⁻¹, 2.2 km/s, 140 ps, 2.5%; branch 1 at q = (1/9, 1/5, 0), ×4, 17 cm⁻¹, 2.5 km/s, 62 ps, 2.4%; branch 2 at q = (0, 1/5, 0), ×2, 15 cm⁻¹, 2.6 km/s, 94 ps, 2.4%. The modes nearest Γ also stand for the longer waves that the mesh misses, so their shares, and those of the lowest frequencies, depend on the mesh. The four-phonon rates are sampled at random, so the lifetime and share of a mode that is scattered mostly that way can be far off.", "It would be 25% higher without four-phonon scattering, the same with one isotope of each element, and the same by relaxation times, which treat every collision as resisting the flow. Tunnelling between modes gives 9% of it, or 0.20 W/(m K), which is left out of the shares of the heat above. Our own correction for the longest sound waves, which phono3py's mesh samples poorly, gives 17% of the conductivity. In grains of 100 nm, whose walls scatter every phonon, it is 1.30 W/(m K), or 62% as much. Of the heat in those grains, tunnelling aside, half is carried below 37 cm⁻¹ and nine tenths below 92, and the lowest three branches carry 77%. With the bulk crystal's tunnelling, the conductivity within such a grain is 1.34 W/(m K) along a, 1.26 along b and 1.29 along c. Tunnelling isn't calculated again for the mean values without four-phonon scattering, with one isotope of each element and in grains, but is held at 0.20 W/(m K).", "By the fitted force constants, the lowest optical mode at Γ is 52 cm⁻¹, moving the atoms mostly along a, with 46% of its kinetic energy on Se (18% on Se2 and 15% on Se1), 44% on Cu (24% on Cu2 and 20% on Cu1) and 10% on Ge; and the lowest mode of the waves that double the cell, at q = (0, 0, 1/2), is 39 cm⁻¹, with 50% of its kinetic energy on Se (18% on Se1 and 16% on Se3), 37% on Cu (20% on Cu2 and 18% on Cu1) and 13% on Ge. Under 40 cm⁻¹ the fit can be off by tens of cm⁻¹, and can hide a weak instability.", "At 600 K its phonons are strongly damped. Heat then also shifts their frequencies, which is left out, and can change the value by a third or more. This cell is nearly made up of copies of a smaller one, whose branches it folds together, so tunnelling's share isn't settled. In our test, on structures that a learned potential relaxed and with its forces, practically pure MgO, Si and AlN in cells of 16 to 64 atoms got 11 to 25% less conductivity than in their own cells, and up to 22% of it counted as tunnelling, against under 1%.", "A separate calculation of its harmonic spectrum, by frozen waves, found no imaginary mode at its own wavevectors."]}, "run_times": {"this_property": ["Drawing of randomly displaced supercells: 1 s on 4 vCPUs (AMD EPYC).", "r²SCAN single point, 146 runs: from 26 s (36 atoms, 3×3×3 k-mesh) to 4.7 min (60 atoms, 24 k-points) on 16 vCPUs, summing to 2.8 h.", "phono3py and FourPhonon, phonon Boltzmann transport with three-phonon scattering and randomly sampled four-phonon processes, after a fit of force constants to given forces (12 atoms, 810 three-phonon q-points): 7.3 min on 16 vCPUs (AMD EPYC).", "Together these used 46 vCPU-hours."]}}